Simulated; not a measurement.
{"formula": "Tl3USn2Se6", "space_group": "C2/m", "property": "effective masses", "method": {"name": "r²SCAN+rVV10 without spin–orbit coupling or phonons, as the bare bands' conductivity masses, averaged over each edge's carriers at 300 K", "program": "The DFT code and BoltzTraP2 26.3.1"}, "notes": ["A carrier's mass is the harmonic mean over directions.", "The distance to the next band is the least at one k-point, among the states within 0.1 eV of the edge.", "The masses are averaged over magnetic domains.", "The moments are held in their order, which a real crystal may have lost at 300 K. Another order, even of nearly the same energy, can halve or double a heavy mass.", "In reality an actinide's 5f bands are much changed by spin–orbit coupling and by correlation, which are left out, so the figures for any edge that is made of them are only a rough guide.", "The remaining notes are on the crystal's structure and ground state.", "A partly filled 5f shell has several states in r²SCAN, and a calculation can end in one that is up to 0.1 eV per atom above the lowest, with another gap and another ranking of the magnetic orders.", "The ground state's moments on uranium are the spins alone, without the orbital moments that spin–orbit coupling brings. The real moments on uranium, and their order, may be quite different, or they may vanish.", "r²SCAN puts the filled 5f levels of uranium too high and the empty ones too low, so the real gap may be much wider than r²SCAN's.", "r²SCAN+rVV10 can choose the wrong magnetic order, or give one to a crystal that really has none."], "caution": "Some of these results are doubtful; see the notes after them.", "structure": {"cell": {"a": 7.428, "b": 12.747, "c": 7.806, "beta": 108.03}, "sites": [["Tl", "2a", 0, 0, 0], ["Tl", "4g", 0, 0.3281, 0], ["U", "2d", 0, 0.5, 0.5], ["Sn", "4h", 0, 0.1663, 0.5], ["Se", "4i", 0.2625, 0, 0.7151], ["Se", "8j", 0.2232, 0.3441, 0.7053]], "relaxed_in": "r²SCAN+rVV10", "starting_structure": "a calculated one from the Alexandria database"}, "values": {"electron_mass_mₑ": 6.4, "electron_masses_by_direction_mₑ": {"at 4° from c": 4.9, "along b": 5.5, "at 4° from the normal to the bc plane": 12}, "electron_density_of_states_mass_mₑ": 6.4, "effective_density_of_conduction_states_at_300_K_per_cm3": 4e+20, "distance_to_the_next_conduction_band_of_its_spin_eV": 0.01, "hole_mass_mₑ": 0.83, "hole_masses_by_direction_mₑ": {"at 11° from [10−1]": 0.56, "along b": 0.79, "at 8° from [101]": 1.7}, "hole_density_of_states_mass_mₑ": 2.7, "effective_density_of_valence_states_at_300_K_per_cm3": 1.1e+20, "distance_to_the_next_valence_band_of_its_spin_eV": 0.0}, "ground_state": {"method": "r²SCAN+rVV10", "program": "dft", "energy_above_hull_meV_per_atom": 0, "magnetic_order": "antiferromagnetic"}, "notes_on_the_results": {"notes": ["The magnetic cell is twice as large as the crystal's primitive cell. That folds the bands, so the next band can be the same one, brought from another wavevector.", "The remaining notes are on the crystal's structure and ground state.", "The ground state's band edges weren't searched for again with spin–orbit coupling, so its gap with that may be too wide."], "on_the_method": {"known_error": "We have no test on magnets or on bands as narrow as its electrons', whose masses depend strongly on the functional, and whose real carriers often hop as small polarons."}}, "run_times": {"this_property": ["r²SCAN+rVV10 single point with band energies, 7 runs (24 atoms, 90 k-points, spin-polarised): from 77 s (bands at 46 k-points) to 8.9 min (bands at 263 k-points) on 16 vCPUs, summing to 26 min.", "BoltzTraP2, band interpolation and Boltzmann transport (24 atoms, 20 bands, 752 irreducible k-points): 68 s on 4 vCPUs (AMD EPYC).", "Together these used 7.1 vCPU-hours."]}}